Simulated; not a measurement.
{"formula": "SrYAgTe2Se", "space_group": "Cmcm", "property": "infrared spectrum", "method": {"name": "r²SCAN+rVV10, from the harmonic vibrations at Γ and the Born charges, with the response to a field in r²SCAN", "program": "dft", "known_error": "In our tests of r²SCAN on 200 measured infrared and Raman lines of 41 crystals, half of the frequencies were within 1.6% and nine in ten within 7%, soft ones worst, but no intensity was compared with a measurement."}, "notes": ["By symmetry, the optical modes are 5Ag + 4B1g + B2g + 5B3g, seen in Raman spectra alone; 6B1u + 6B2u + 4B3u, seen in infrared spectra alone; and 2Au, seen in neither.", "Only a few kinds of bond are examined in naming a mode's motion, so it may also stretch others.", "The lines are at their harmonic, transverse frequencies. Stability away from Γ wasn't calculated. Intensities are areas, averaged over directions and for a mole of the formula as it's written. A relative one has the largest as 100, and is null where symmetry forbids the line. Brackets give the direction of the field that is absorbed. Only the main shares of the kinetic energy are given.", "The values leave out spin–orbit coupling.", "The remaining notes are on the crystal's structure and ground state.", "r²SCAN+rVV10 puts Cu's and Ag's filled d levels too high, so such a compound's gap is typically 0.6 to 1.1 eV too narrow, and can close.", "With spin–orbit coupling a gap in r²SCAN+rVV10 is usually too narrow, so it needn't be nearer the real one than the gap without."], "caution": "Some of these results are doubtful; see the notes after them.", "structure": {"cell": {"a": 4.375, "b": 14.471, "c": 10.811}, "sites": [["Ag", "4c", 0, 0.4767, 0.25], ["Sr", "4c", 0, 0.7384, 0.25], ["Y", "4a", 0, 0, 0], ["Te", "8f", 0, 0.3539, 0.0546], ["Se", "4c", 0, 0.0815, 0.25]], "relaxed_in": "r²SCAN+rVV10", "starting_structure": "a calculated one from the Open Quantum Materials Database"}, "values": {"infrared_active_lines": 16, "strongest_line_cm-1": 128, "its_intensity_km_per_mol": 335, "total_intensity_km_per_mol": 1286, "highest_polar_longitudinal_frequency_cm-1": 197, "lines": [{"frequency_cm-1": 48, "symmetry": "B1u (∥ c)", "relative_intensity": 0, "raman_active": false, "kinetic_energy": "Te 59%, Y 20%"}, {"frequency_cm-1": 49, "symmetry": "Au", "relative_intensity": null, "raman_active": false, "kinetic_energy": "Te 77%, Y 23%"}, {"frequency_cm-1": 49, "symmetry": "B1g", "relative_intensity": null, "raman_active": true, "kinetic_energy": "Ag 70%, Se 21%"}, {"frequency_cm-1": 55, "symmetry": "B3u (∥ a)", "relative_intensity": 0, "raman_active": false, "kinetic_energy": "Ag 58%, Te 28%"}, {"frequency_cm-1": 59, "symmetry": "Ag", "relative_intensity": null, "raman_active": true, "kinetic_energy": "Ag 53%, Te 21%, Se 15%"}, {"frequency_cm-1": 62, "symmetry": "B3g", "relative_intensity": null, "raman_active": true, "kinetic_energy": "Ag 62%, Te 35%"}, {"frequency_cm-1": 72, "symmetry": "B1u (∥ c)", "relative_intensity": 0, "raman_active": false, "kinetic_energy": "Y 35%, Se 26%, Ag 18%"}, {"frequency_cm-1": 74, "symmetry": "B1g", "relative_intensity": null, "raman_active": true, "kinetic_energy": "Sr 51%, Te 41%"}, {"frequency_cm-1": 74, "symmetry": "B2u (∥ b)", "relative_intensity": 0, "raman_active": false, "kinetic_energy": "Te 49%, Ag 39%"}, {"frequency_cm-1": 85, "symmetry": "B3g", "relative_intensity": null, "raman_active": true, "kinetic_energy": "Sr 56%, Te 44%"}, {"frequency_cm-1": 86, "symmetry": "Ag", "relative_intensity": null, "raman_active": true, "kinetic_energy": "Sr 69%, Te 25%"}, {"frequency_cm-1": 91, "symmetry": "B3u (∥ a)", "relative_intensity": 5, "raman_active": false, "kinetic_energy": "Sr 80%"}, {"frequency_cm-1": 91, "symmetry": "B2g", "relative_intensity": null, "raman_active": true, "kinetic_energy": "Te 100%"}, {"frequency_cm-1": 93, "symmetry": "B1u (∥ c)", "relative_intensity": 22, "raman_active": false, "kinetic_energy": "Sr 61%, Ag 16%"}, {"frequency_cm-1": 98, "symmetry": "B2u (∥ b)", "relative_intensity": 43, "raman_active": false, "kinetic_energy": "Sr 67%, Te 23%"}, {"frequency_cm-1": 104, "symmetry": "B1g", "relative_intensity": null, "raman_active": true, "kinetic_energy": "Te 59%, Sr 35%"}, {"frequency_cm-1": 107, "symmetry": "B3g", "relative_intensity": null, "raman_active": true, "kinetic_energy": "Te 44%, Sr 35%, Se 16%"}, {"frequency_cm-1": 118, "symmetry": "Ag", "relative_intensity": null, "raman_active": true, "kinetic_energy": "Te 83%"}, {"frequency_cm-1": 123, "symmetry": "B1u (∥ c)", "relative_intensity": 98, "raman_active": false, "kinetic_energy": "Y 33%, Te 30%, Ag 18%"}, {"frequency_cm-1": 124, "symmetry": "B2u (∥ b)", "relative_intensity": 5, "raman_active": false, "kinetic_energy": "Y 45%, Te 25%, Ag 21%"}, {"frequency_cm-1": 124, "symmetry": "Au", "relative_intensity": null, "raman_active": false, "kinetic_energy": "Y 77%, Te 23%"}, {"frequency_cm-1": 128, "symmetry": "B3u (∥ a)", "relative_intensity": 100, "raman_active": false, "kinetic_energy": "Y 69%, Te 27%"}, {"frequency_cm-1": 142, "symmetry": "B2u (∥ b)", "relative_intensity": 12, "raman_active": false, "kinetic_energy": "Se 53%, Te 31%"}, {"frequency_cm-1": 143, "symmetry": "B1u (∥ c)", "relative_intensity": 12, "raman_active": false, "kinetic_energy": "Se 42%, Y 23%, Te 22%"}, {"frequency_cm-1": 144, "symmetry": "B3g", "relative_intensity": null, "raman_active": true, "kinetic_energy": "Te 48%, Se 24%, Ag 24%", "motion": "stretches Ag–Te"}, {"frequency_cm-1": 146, "symmetry": "Ag", "relative_intensity": null, "raman_active": true, "kinetic_energy": "Ag 39%, Te 36%, Se 26%", "motion": "stretches Ag–Te and Ag–Se"}, {"frequency_cm-1": 152, "symmetry": "B3g", "relative_intensity": null, "raman_active": true, "kinetic_energy": "Se 59%, Te 29%"}, {"frequency_cm-1": 154, "symmetry": "Ag", "relative_intensity": null, "raman_active": true, "kinetic_energy": "Se 58%, Te 36%"}, {"frequency_cm-1": 161, "symmetry": "B1g", "relative_intensity": null, "raman_active": true, "kinetic_energy": "Se 79%, Ag 17%", "motion": "stretches Ag–Se"}, {"frequency_cm-1": 162, "symmetry": "B3u (∥ a)", "relative_intensity": 37, "raman_active": false, "kinetic_energy": "Se 78%, Ag 17%", "motion": "stretches Ag–Se"}, {"frequency_cm-1": 163, "symmetry": "B2u (∥ b)", "relative_intensity": 0, "raman_active": false, "kinetic_energy": "Y 54%, Se 19%, Te 16%"}, {"frequency_cm-1": 164, "symmetry": "B1u (∥ c)", "relative_intensity": 5, "raman_active": false, "kinetic_energy": "Y 68%, Te 25%"}, {"frequency_cm-1": 175, "symmetry": "B2u (∥ b)", "relative_intensity": 43, "raman_active": false, "kinetic_energy": "Y 66%, Te 16%"}]}, "ground_state": {"method": "r²SCAN+rVV10", "program": "dft", "energy_above_hull_meV_per_atom": 27, "magnetic_order": "none"}, "notes_on_the_results": {"notes": ["The second strongest line, at 123 cm⁻¹, is 98% as strong as the strongest, so a small error could make them change places.", "The Born charges, as means over directions and each element's atoms, are 0.65 for Ag, 2.87 for Sr, 3.76 for Y, −2.35 for Te and −2.57 for Se. A line's dipole needn't follow from the mean Born charges, since their principal values run from 2.75 to 4.48 for Y, from −2.71 to −1.88 for Te and from −3.18 to −2.20 for Se."]}, "run_times": {"this_property": ["r²SCAN+rVV10 finite-difference Γ-point phonons with their ground state (12 atoms, 40 k-points): 3.2 min on 16 vCPUs (Intel Xeon).", "r²SCAN DFPT permittivity and Born charges with their ground state (12 atoms, 40 k-points, 180-point k-mesh for the density and further k-points of its own for the field's response): 87 s on 16 vCPUs (AMD EPYC).", "Together these used 75 vCPU-minutes."]}}